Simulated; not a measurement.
{"formula": "Ca2Pt4GaGe3", "space_group": "P-4m2", "property": "optical response and colour of a metal", "method": {"name": "r²SCAN", "program": "dft", "known_error": "In our tests on 21 metals, its reflectance near 633 nm missed the measured one by 4 percentage points in the median, but by 19 to 28 in copper, TiN and AuAl₂, and in an earlier test by 38 in VN."}, "notes": ["The spectrum is that of independent particles, without local fields or spin–orbit coupling. The free electrons' damping isn't calculated, but taken as 0.1 eV. The transitions between bands are smeared by 0.1 eV, and their lifetimes, which would smooth peaks and dips, are left out.", "A reflectance is a flat surface's at normal incidence, and the colour is that of its mirror reflection in daylight. They and ε are means over polarisations. The film is free-standing and has that mean ε, and the sunlight is AM1.5G. The sphere is far smaller than the wavelength, and a value for a range is a mean over photon energy.", "The lowest plasmon is taken as the first energy at which ε₁ rises through zero with an ε₂ under 2, or under 5 if that zero is sharp. The strongest peak of energy loss can lie far higher. Over 8 eV ε₁ often grazes zero, so the plasmon can be many eV wide, and another zero could have counted. Its energy hasn't been tested against measurement."], "values": {"unscreened_plasma_energy_of_free_electrons_eV": 4.57, "least_unscreened_plasma_energy_over_polarisations_eV": 2.64, "polarisation_of_plasmon_and_onset": "across c", "lowest_plasmon_eV": 14.2, "interband_onset_eV": null, "reflectance_percent": {"450 nm": 48, "550 nm": 61, "633 nm": 67, "650 nm": 66}, "permittivity_at_633_nm": {"ε1": -11, "ε2": 14}, "interband_ε2": {"0.5 eV": 89, "0.75 eV": 57, "1 eV": 40, "1.25 eV": 25, "1.5 eV": 20, "2 eV": 13, "3 eV": 6.1, "5 eV": 6.7}, "plasmonic_quality_−ε1/ε2_at_633_nm": 0.78, "colour_CIELAB": {"L*": 83, "a*": -1, "b*": 12, "C*": 12}, "sunlight_absorbed_by_an_opaque_piece_percent": 35, "daylight_through_a_10_nm_film_percent": 37, "width_of_hyperbolic_range_eV": 0.0, "absorption_of_a_small_sphere_in_water_um2_per_um3": {"400 to 700 nm": 29, "700 to 1350 nm": 5.3}, "mean_interband_ε2_from_800_to_2500_nm": 42}, "structure": {"cell": {"a": 4.223, "c": 10.45}, "sites": [["Ca", "2g", 0, 0.5, 0.2518], ["Pt", "1a", 0, 0, 0], ["Pt", "1b", 0.5, 0.5, 0], ["Pt", "2g", 0, 0.5, 0.6334], ["Ga", "1c", 0.5, 0.5, 0.5], ["Ge", "1d", 0, 0, 0.5], ["Ge", "2g", 0, 0.5, 0.8668]], "relaxed_in": "r²SCAN", "starting_structure": "a calculated one from the Alexandria database"}, "ground_state": {"method": "r²SCAN", "program": "dft", "energy_above_hull_meV_per_atom": 3, "magnetic_order": "none"}, "notes_on_the_results": {"notes": ["The free electrons' plasma energy is 4.57 eV (5.3 across c and 2.6 along c). The plasmon is given for light polarised across c, where the crystal conducts best. That polarisation's ε₁ first rises through zero at 3.09 eV, but with an ε₂ of 7.1 that is too damped to count as a plasmon. The lowest zero that is sharp, or has little loss, is the plasmon at 14.20 eV. By axis, the lowest plasmons are: none under 8 eV (a zero at 3.09 eV is too damped) across c and 3.19 eV (a zero at 0.18 eV is too damped) along c.", "Up to 8 eV, the mean ε₂ of the transitions between bands has a local peak of 7.5 at 4.2 eV. For light polarised across c, the ε₂ of the transitions between bands is already over 1 at 0.3 eV, the lowest energy that is looked at, so no onset is given. A clear window, in which it stays under 1 just above the plasmon, is looked for only where the plasmon lies under 5 eV.", "At 633 nm, by axis, ε is −7.9 + 14i across c and −18 + 15i along c. Depending on the polarisation, it reflects 62% across c and 76% along c, a contrast of 15 points by the unrounded values.", "Between 0.5 and 5 eV, a small sphere of it in water absorbs with its most prominent peak at 2.85 eV, where its cross-section for each volume is 50 μm² per μm³ and ε is −3.2 + 4.1i for the polarisation that absorbs most. The sphere's plasmon needs ε₁ near −3.5 and a small ε₂.", "From 5.57 eV to 7.04 eV, ε₁ is negative for one polarisation and positive for another, and that is the widest of several such stretches. But to count as hyperbolic it has to be larger in size than ε₂ in both, and no such range is 0.05 eV wide. Within that stretch it comes nearest at 6.04 eV, where ε is 1.6 + 6.3i across c and −1.2 + 6.4i along c."]}, "run_times": {"this_property": ["r²SCAN single point with independent-particle optics (10 atoms, 300 k-points, 75-point k-mesh for the optics, 163 bands, k·p interpolation between the k-points): 1.7 min on 4 vCPUs (AMD EPYC)."]}}